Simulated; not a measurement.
{"formula": "Rh4Sn5", "space_group": "Fmmm", "property": "Mössbauer parameters", "of": {"nucleus": "119Sn"}, "method": {"name": "r²SCAN", "program": "dft", "known_error": "In our tests its isomer shifts missed 27 measured ones by 0.12 mm/s on average, and its splittings were typically a quarter off, and too large for tin(II)."}, "notes": ["The parameters are for atoms at rest. Velocities are for the γ ray of 23.87 keV. The splitting has the sign of eQVzz, for the excited level's tabulated quadrupole moment Q of −132 mb (Stone, IAEA, INDC(NDS)-0833, 2021). A site's number counts its element's sites in the structure's order.", "The isomer shift is against CaSnO₃ or SnO₂, from the density at the nucleus by a straight line that is fitted to the measured shifts of 27 sites. How well it ranks similar crystals hasn't been tested.", "Spin–orbit coupling is left out, which can move the gradients at and beside Sn. In our tests it moved some heavy elements' by next to nothing, and Bi's in Bi₂Se₃ by over half."], "caution": "The crystal's structure or ground state is in some doubt; see the notes after the results.", "structure": {"cell": {"a": 5.661, "b": 9.632, "c": 25.737}, "sites": [["Rh", "8f", 0.25, 0.25, 0.25], ["Rh", "8i", 0, 0, 0.0855], ["Rh", "16j", 0.25, 0.25, 0.0815], ["Sn", "8h", 0, 0.162, 0], ["Sn", "8i", 0, 0, 0.284], ["Sn", "8i", 0, 0, 0.4068], ["Sn", "16m", 0, 0.17, 0.1656]], "relaxed_in": "r²SCAN", "starting_structure": "a calculated one from the Open Quantum Materials Database"}, "values": {"sites": {"Sn1": {"isomer_shift_mm_per_s": 1.74, "quadrupole_splitting_mm_per_s": 1.88, "Vzz_1e21_V_per_m2": -22.6, "asymmetry": 0.11, "Vzz_axis": "along c"}, "Sn2": {"isomer_shift_mm_per_s": 2.38, "quadrupole_splitting_mm_per_s": -0.64, "Vzz_1e21_V_per_m2": 7.65, "asymmetry": 0.11, "Vzz_axis": "along a"}, "Sn3": {"isomer_shift_mm_per_s": 1.88, "quadrupole_splitting_mm_per_s": -1.91, "Vzz_1e21_V_per_m2": 23.0, "asymmetry": 0.12, "Vzz_axis": "along c"}, "Sn4": {"isomer_shift_mm_per_s": 1.88, "quadrupole_splitting_mm_per_s": 1.86, "Vzz_1e21_V_per_m2": -22.0, "asymmetry": 0.35, "Vzz_axis": "at 26° to its shortest bond (to Rh)"}}, "mean_isomer_shift_mm_per_s": 1.95}, "ground_state": {"method": "r²SCAN", "program": "dft", "energy_above_hull_meV_per_atom": 44, "magnetic_order": "none"}, "notes_on_the_results": {"notes": ["By Löwdin's projections, Sn1's valence shell holds 1.38 s and 2.55 p electrons, of which the p orbital along the axis of Vzz holds 0.98 electrons, and the two across it 0.78 each on average; Sn3's valence shell holds 1.47 s and 2.49 p electrons, of which the p orbital along the axis of Vzz holds 0.68 electrons, and the two across it 0.91 each on average; Sn4's valence shell holds 1.41 s and 2.50 p electrons, of which the p orbital along the axis of Vzz holds 0.97 electrons, and the two across it 0.76 each on average. These counts move charge from anions to cations, so they compare only between sites with like neighbours, and to about 0.03 electron. In our tests such counts followed large changes of a gradient, but not always those of about 10%. In a few test crystals an s electron was worth about +3.6 mm/s of shift, and a p electron −0.4.", "The remaining notes are on the crystal's structure and ground state.", "Learned potentials relaxed some other structures of this formula and put them higher, and DFT didn't calculate them, so one may still be lower."]}, "run_times": {"this_property": ["r²SCAN single point with electric field gradients, 2 runs (18 atoms): 20 s (297 k-points) and 34 s (576 k-points) on 16 vCPUs (Intel Xeon).", "r²SCAN single point (18 atoms, 297 k-points): 27 s on 16 vCPUs (Intel Xeon).", "Together these used 22 vCPU-minutes."]}}